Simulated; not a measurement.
{"defect": "In in place of Hf", "place": "1.2 Å into the amorphous HfO₂ from interface 2, amorphous In₃GaZn₂O₈ over amorphous HfO₂", "stack": "amorphous HfO₂ on amorphous In₃GaZn₂O₈", "series": ["In on the Hf site of amorphous HfO₂ in a stack of amorphous HfO₂ on amorphous In₃GaZn₂O₈, by its depth at interface 2, amorphous In₃GaZn₂O₈ over amorphous HfO₂"], "model": "The clean cell has 260 atoms and is 11.0 × 11.0 Å in the plane. It repeats 14 Å of amorphous In₃GaZn₂O₈ and 12 Å of amorphous HfO₂, with no vacuum. The periodic stack has 14 Å of amorphous In₃GaZn₂O₈ and 12 Å of amorphous HfO₂, with two abrupt interfaces and no hydrogen. Both glasses were melted and quenched together, with walls to keep their cations from mixing, on the learned potential NEP89, and then annealed on the learned potential PET-MAD, while a restraint kept the layers from polarising along the normal. This one was chosen from 8 that r²SCAN relaxed, by their energies, gaps, built-in fields and odd coordinations. It was quenched as InGaZnO₄, and In then replaced half of the Ga, evenly in depth and on the sites with more neighbours. r²SCAN aged it by keeping whichever of 812 local disturbances lowered it, and relaxed its atoms and its period at a fixed area. The glass rearranged on that replacement, with atoms moving by up to 2.3 Å, so a site may have other neighbours than in the InGaZnO₄ stack. The disorder of so small a cell leaves a built-in field of about 0.4 V/nm in the amorphous In₃GaZn₂O₈, in r²SCAN. It is one model of many possible local structures.", "method": "Plane-wave PAW DFT in our DFT code, with waves that fade out about a cutoff of 510 eV and end at 561, the one k-point (¼, ¼, ¼) and 0.01 eV of Gaussian smearing. The meta-GGA r²SCAN and the screened hybrid HSE06 each relaxed all the atoms, at a fixed lattice. The learned potential PET-MAD, which knows no charge, relaxed 44 starts near this site and proposed 11 forms. Rough neutral single points, and then the relaxed states' orbitals, suggested which charges could be stable with the Fermi level between about -0.2 and 3.9 eV on HSE06's scale below. No charge past ±4 was tried, nor past ±2 in a cell that differs from the clean one only by an O atom or an added H. r²SCAN relaxed the likeliest forms, and some that were built by rule, with the charge +1, 0 or −1. In each charge that it held, it also relaxed any new form among the lowest two that another learned potential found from those forms and 32 or more distortions. That search had two rounds, whose starts and forms are counted together, repeats included. The second had more and other distortions, and handed up to twice as many forms to r²SCAN. HSE06 relaxed the lowest of them and further starts, with the charge +1, 0 or −1. Each charge's lowest state was then solved again, in every functional, with a free spin and a search for lower electronic states. A charge counts only if it stays at the defect. Its periodic images are removed by this study's own solution of Komsa and Pasquarello's model, with a Gaussian charge and a fitted dipole between layers of calculated permittivity, lined up at the far atoms. As a check, HSE06 relaxed each state again in a cell of twice the area, without that search. A layer's band edges are calculated apart, in the same functional on a k-mesh, and lined up by the potential at its inner atoms. They are the bulk material's, and lack a thin layer's confinement, though a monolayer's are those of the lone sheet. A crystal's have r²SCAN's shift from spin–orbit coupling, which nothing else has, and a glass's lie in the tails of its bands. No energy has vibrations or temperature.", "known_errors": "Against 10 measured levels of dangling bonds at Si and SiC under SiO₂, HSE06 was 0.58 eV off on average (28% of the gap). That failed our check, as it did no better between like cases than predicting no change. On Si its +1/0 levels were on average 0.31 eV too low (28%), and its 0/−1 levels 0.13 eV too high (12%). On SiC those of a C adatom over a second-layer C, which may not be the measured centre, were 2.01 eV too high (62%). Against 46 measured levels of main-group defects in bulk crystals, placed in the middle of such stacks' channels, HSE06 gave a value for 43, and was 0.13 eV off on average (7% of the gap). That missed our marks, but beat predicting no change between like cases. Against 24 measured levels of transition metals placed likewise, HSE06 was 0.18 eV off on average (13% of the gap). That passed our check. Against 9 measured levels in insulators, which are less surely assigned, HSE06 gave a value for 7, and was 0.54 eV off on average (8% of the insulator's calculated gap), mostly too low. That missed our marks, but beat predicting no change between like cases. Against 36 measured valence offsets at insulators, HSE06 was 0.73 eV off on average (36% of their size), mostly too low. That missed our marks, but beat predicting no change between like cases. HSE06's isotropic hyperfine couplings were a median of 22% from 9 measured ones. That missed our marks, but beat predicting no change between like cases. A 4×4 k-mesh moved r²SCAN's formation energies of seven defects by up to 0.03 eV (about 1%) in a stack on Si that is 12 Å wide, and a Si vacancy's by 0.18 eV (about 5%) in one of 11 Å. The search for forms had one round unless the method says two, and it can miss a lower one, above all in a glass. After one round, a harder search put some charge over 0.1 eV lower in r²SCAN in 18 of 70 random defects, by 0.55 eV on average (19% of those formation energies) and up to 1.3. After two, a third round did so in 8 of 50 others, by 0.47 eV on average (23% of those formation energies) and up to 1.0. A state with fewer than two unpaired electrons had our DFT code's light search for lower electronic states, and its standard one lowered none of 180 such states. In 139 defects, VASP's r²SCAN levels on the same structures differed by 0.02 eV on average (0.8% of the first layer's HSE06 gap).", "notes": ["In charge −1 the atoms ended in different forms in HSE06 and r²SCAN, so part of their difference is one of structure.", "In HSE06's charge +1 the stack's own anions have bonded to each other (O183–O246), which takes two holes. A level that makes such a bond may be the stack's own, and the search reaches it beside only some defects.", "The defect may have further levels in its own layer's wider gap, since a charge whose orbital lies in the bands of amorphous In₃GaZn₂O₈ can't be kept on it here."], "conventions": "Edges, levels and orbitals count from each functional's own valence edge of amorphous In₃GaZn₂O₈, where that layer comes nearest to the defect. A formation energy has the Fermi level there, and exchanges atoms with tetragonal In and hcp Hf. A solid element has its r²SCAN structure, a dense k-mesh, and no spin unless it's Cr, Mn, Fe, Co or Ni. A hybrid's energy for a metal is a doubtful zero, as the program often warned there of an unstable state, and its search lowered Co and Ni by 0.1 to 0.3 eV an atom. Atoms keep their numbers in the clean stack. The near atoms' places count from the defect's centre, with z across the layers. Each is at its periodic image nearest that, so a bond may cross the cell's edge. An IAO charge is an atom's charge in our DFT code's intrinsic atomic orbitals. A distortion includes any shift of whole layers against each other, which so small a cell can exaggerate.", "the_site_in_the_clean_stack_in_HSE06": {"atoms": [{"atom": "Hf149", "bonds_angstrom": ["O 1.996", "O 2.037", "O 2.062", "O 2.147", "O 2.148", "O 2.152"], "iao_charge": 1.52}]}, "band_edges_eV": {"HSE06": {"amorphous In₃GaZn₂O₈": {"valence": 0.0, "conduction": 2.26}, "amorphous HfO₂": {"valence": 0.05, "conduction": 5.6}}, "HISS": {"amorphous In₃GaZn₂O₈": {"valence": 0.0, "conduction": 3.19}, "amorphous HfO₂": {"valence": 0.05, "conduction": 6.4}}, "TASK": {"amorphous In₃GaZn₂O₈": {"valence": 0.0, "conduction": 2.07}, "amorphous HfO₂": {"valence": -0.13, "conduction": 5.18}}, "r²SCAN": {"amorphous In₃GaZn₂O₈": {"valence": 0.0, "conduction": 1.18}, "amorphous HfO₂": {"valence": -0.06, "conduction": 4.39}}}, "lowest held charges as the Fermi level rises through the gap of amorphous In₃GaZn₂O₈": {"HSE06": ["+1", "−1"], "HISS": ["+1", "−1"], "TASK": ["+1", "−1"], "r²SCAN": ["+1", "−1"]}, "charge_transition_levels": [{"charges": "+1/0", "eV": {"HSE06": 1.57, "HISS": 2.08, "TASK": 0.39, "r²SCAN": 0.44}, "against amorphous In₃GaZn₂O₈": {"in the gap": ["HSE06", "HISS", "TASK", "r²SCAN"]}, "in_HSE06": {"both_charges_can_be_the_lowest": false, "mass_weighted_distortion_angstrom_root_u": 5.2, "note": "The two charges differ in their bonds, so the distortion and any relaxation energy include that rebonding, which may have a barrier.", "from the edges of amorphous In₃GaZn₂O₈, eV": {"over_valence": 1.57, "under_conduction": 0.69}, "from the edges of amorphous HfO₂, eV": {"over_valence": 1.52, "under_conduction": 4.03}, "eV in a cell of twice the area": 1.56}}, {"charges": "+1/−1", "eV": {"HSE06": 1.28, "HISS": 1.77, "TASK": 0.24, "r²SCAN": 0.33}, "against amorphous In₃GaZn₂O₈": {"in the gap": ["HSE06", "HISS", "TASK", "r²SCAN"]}, "in_HSE06": {"both_charges_can_be_the_lowest": true, "mass_weighted_distortion_angstrom_root_u": 17.6, "note": "The two charges differ in their bonds, so the distortion and any relaxation energy include that rebonding, which may have a barrier.", "from the edges of amorphous In₃GaZn₂O₈, eV": {"over_valence": 1.28, "under_conduction": 0.98}, "from the edges of amorphous HfO₂, eV": {"over_valence": 1.23, "under_conduction": 4.32}, "eV in a cell of twice the area": 1.31}}, {"charges": "0/−1", "eV": {"HSE06": 0.99, "HISS": 1.46, "TASK": 0.09, "r²SCAN": 0.22}, "against amorphous In₃GaZn₂O₈": {"in the gap": ["HSE06", "HISS", "TASK", "r²SCAN"]}, "in_HSE06": {"both_charges_can_be_the_lowest": false, "mass_weighted_distortion_angstrom_root_u": 15.0, "note": "The two charges differ in their bonds, so the distortion and any relaxation energy include that rebonding, which may have a barrier.", "from the edges of amorphous In₃GaZn₂O₈, eV": {"over_valence": 0.99, "under_conduction": 1.27}, "from the edges of amorphous HfO₂, eV": {"over_valence": 0.94, "under_conduction": 4.61}, "at the fixed atoms of charge 0": {"vertical_level_eV": 2.7, "relaxation_energy_eV": 1.71}, "eV in a cell of twice the area": 1.05}}], "U = E(q+1) + E(q−1) − 2E(q), in eV, by q": {"0": {"HSE06": -0.58, "HISS": -0.63, "TASK": -0.29, "r²SCAN": -0.22}}, "charge_states": [{"charge": "+1", "formation_energy_eV": {"HSE06": 6.35, "HISS": 6.14, "r²SCAN": 7.22}, "in_HSE06": {"net_spin_moment_mu_B": 0, "atoms": [{"atom": "In261", "bonds_angstrom": {"O256": 2.076, "O244": 2.09, "O108": 2.107, "O238": 2.127, "O207": 2.137}, "iao_charge": 1.14}, {"atom": "O108", "bonds_angstrom": {"Hf156": 2.04, "In261": 2.107, "Hf150": 2.162}, "bond_angles_degrees": [107.2, 115.6, 135.9], "iao_charge": -0.8, "iao_charge_in_the_clean_stack": -0.78}, {"atom": "Hf148", "bonds_angstrom": {"O99": 1.984, "O74": 2.002, "O216": 2.019, "O98": 2.029, "O86": 2.262, "O94": 2.438}, "iao_charge": 1.55, "iao_charge_in_the_clean_stack": 1.54}, {"atom": "Hf167", "bonds_angstrom": {"O221": 1.925, "O92": 1.964, "O254": 2.078, "O201": 2.17, "O139": 2.222, "O243": 2.279}, "iao_charge": 1.5, "iao_charge_in_the_clean_stack": 1.5}, {"atom": "O246", "bonds_angstrom": {"O183": 1.454, "Hf180": 2.185, "Hf160": 2.258}, "bond_angles_degrees": [105.9, 109.9, 114.2], "iao_charge": -0.42, "iao_charge_in_the_clean_stack": -0.78}], "new_bonds_angstrom": {"O108–In261": 2.11, "O183–O246": 1.45, "O207–In261": 2.14, "O238–In261": 2.13, "O244–In261": 2.09, "O256–In261": 2.08}, "broken_bonds_angstrom": {"O108–Hf148": 3.15, "Hf167–O246": 2.98}, "largest_move_of_a_host_atom_angstrom": {"within 5 Å": 0.8, "beyond": 0.19}, "included_correction_for_periodic_images_eV": -0.05, "near_atoms_angstrom": {"In261": [0.0, 0.02, 0.04], "O244": [-0.23, -1.8, -0.96], "O256": [1.97, 0.02, -0.6], "O108": [-1.0, 1.51, -1.06], "O238": [1.04, -0.03, 1.9], "O207": [-1.83, 0.23, 1.13], "Zn46": [0.84, 1.85, 2.35], "O183": [0.24, -0.02, -3.14], "O62": [-0.7, -2.69, 1.77], "Hf155": [3.14, -1.26, 0.55], "O99": [1.03, 3.14, 0.95], "Hf150": [-2.99, 1.7, -0.24], "In31": [-2.53, -1.83, 1.47], "Hf156": [-0.05, 2.13, -2.76], "O186": [1.86, -2.79, 1.05], "In35": [0.62, -1.59, 3.19], "Hf175": [-0.27, -2.13, -3.01], "O74": [-2.0, 3.38, 0.7], "Hf148": [-0.33, 4.34, 0.15], "O216": [-0.17, 3.95, -1.82], "O246": [0.28, 0.53, -4.48], "O86": [-1.35, -4.74, -0.48], "O98": [0.16, -5.21, 1.48], "O94": [1.57, -5.28, -0.5], "O254": [0.08, 3.51, -4.37], "Hf160": [-1.77, 0.43, -5.42], "Hf180": [1.81, -0.63, -5.55], "O92": [2.56, 2.28, -4.9], "Hf167": [1.11, 2.91, -6.07], "O243": [-0.72, 1.68, -6.65], "O139": [1.79, 1.05, -7.08], "O221": [1.8, 4.71, -6.16], "O201": [0.51, 3.17, -8.14]}}, "change of HSE06's formation energy in a cell of twice the area, eV": 0.01, "higher_forms_without_the_electronic_search": {"HSE06": [{"eV_higher": 0.16, "net_spin_moment_mu_B": 0, "new_bonds_angstrom": {"Zn46–O125": 2.04, "Zn49–O99": 2.25, "O108–In261": 2.1, "O183–O246": 1.45, "O207–In261": 2.12, "O238–In261": 2.11, "O244–In261": 2.08, "O256–In261": 2.11}, "broken_bonds_angstrom": {"Zn46–O81": 3.19, "O108–Hf148": 3.11, "Hf167–O246": 2.99}}], "r²SCAN": [{"eV_higher": 0.16, "net_spin_moment_mu_B": 0, "new_bonds_angstrom": {"In5–O260": 2.46, "Zn46–O125": 2.03, "Zn49–O99": 2.24, "O108–In261": 2.1, "Hf144–O195": 2.54, "O183–O246": 1.49, "O207–In261": 2.12, "O238–In261": 2.12, "O244–In261": 2.09, "O256–In261": 2.11}, "broken_bonds_angstrom": {"In5–O195": 3.27, "Zn46–O81": 3.17, "O108–Hf148": 3.07, "Hf167–O246": 3.0}}, {"eV_higher": 0.43, "net_spin_moment_mu_B": 0, "new_bonds_angstrom": {"O92–Hf180": 2.52, "O108–In261": 2.08, "Hf142–O199": 2.36, "O183–O256": 1.49, "O207–In261": 2.07, "O238–In261": 2.09, "O244–In261": 2.08, "O256–In261": 2.12}, "broken_bonds_angstrom": {"O108–Hf148": 3.2, "Hf159–O199": 3.45}}]}}, {"charge": "0", "formation_energy_eV": {"HSE06": 7.92, "HISS": 8.22, "r²SCAN": 7.66}, "in_HSE06": {"net_spin_moment_mu_B": 1, "atoms": [{"atom": "In261", "bonds_angstrom": {"O256": 2.073, "O244": 2.086, "O108": 2.103, "O238": 2.147, "O207": 2.147}, "iao_charge": 1.14}, {"atom": "O183", "bonds_angstrom": {"Hf175": 2.065, "Hf156": 2.153}, "bond_angles_degrees": [158.9], "iao_charge": -0.51, "iao_charge_in_the_clean_stack": -0.76}], "new_bonds_angstrom": {"O108–In261": 2.1, "O207–In261": 2.15, "O238–In261": 2.15, "O244–In261": 2.09, "O256–In261": 2.07}, "largest_move_of_a_host_atom_angstrom": {"within 5 Å": 0.41, "beyond": 0.11}, "hirshfeld_spins": {"O183": 0.65, "O246": 0.24}, "hyperfine_couplings_MHz": [{"atom": "O183", "isotope": "O-17", "isotropic": -59.3, "principal_values": [-280.9, 50.6, 52.4]}, {"atom": "O246", "isotope": "O-17", "isotropic": -65.2, "principal_values": [-152.3, -22.0, -21.3]}, {"atom": "In261", "isotope": "In-115", "isotropic": -51.2, "principal_values": [-52.2, -51.0, -50.5]}, {"atom": "O244", "isotope": "O-17", "isotropic": -10.8, "principal_values": [-25.5, -3.5, -3.3]}], "localised_orbitals": [{"eV": 2.52, "spin": "down", "filling": 0.0, "share_on_the_near_atoms": 0.7, "largest_shares": {"O183": 0.58, "O246": 0.21}}], "included_correction_for_periodic_images_eV": 0.0, "near_atoms_angstrom": {"In261": [0.0, 0.0, 0.0], "O256": [1.99, 0.01, -0.58], "O244": [-0.3, -1.88, -0.85], "O108": [-0.99, 1.53, -1.05], "O238": [1.03, -0.07, 1.88], "O207": [-1.82, 0.2, 1.13], "O183": [0.21, -0.13, -2.75], "Zn46": [0.85, 1.82, 2.34], "O62": [-0.7, -2.77, 1.83], "O99": [1.06, 3.09, 0.94], "Hf150": [-2.97, 1.7, -0.25], "Hf155": [3.14, -1.28, 0.56], "In31": [-2.5, -1.86, 1.46], "Hf156": [-0.02, 2.01, -2.82], "O186": [1.87, -2.83, 1.05], "In35": [0.63, -1.62, 3.19], "Hf175": [-0.26, -2.12, -2.97]}}, "change of HSE06's formation energy in a cell of twice the area, eV": 0.01, "higher_forms_without_the_electronic_search": {"HSE06": [{"eV_higher": 0.09, "net_spin_moment_mu_B": 1, "new_bonds_angstrom": {"Zn46–O125": 2.04, "Zn49–O99": 2.22, "O108–In261": 2.09, "O207–In261": 2.13, "O238–In261": 2.13, "O244–In261": 2.08, "O256–In261": 2.1}, "broken_bonds_angstrom": {"Zn46–O81": 3.21}}], "r²SCAN": [{"eV_higher": 0.08, "net_spin_moment_mu_B": 1, "new_bonds_angstrom": {"Zn46–O125": 2.03, "Zn49–O99": 2.21, "O108–In261": 2.1, "O207–In261": 2.14, "O238–In261": 2.14, "O244–In261": 2.09, "O256–In261": 2.11}, "broken_bonds_angstrom": {"Zn46–O81": 3.18}}]}}, {"charge": "−1", "formation_energy_eV": {"HSE06": 8.91, "HISS": 9.68, "r²SCAN": 7.88}, "in_HSE06": {"net_spin_moment_mu_B": 0, "atoms": [{"atom": "In261", "bonds_angstrom": {"O244": 2.104, "O256": 2.125, "O108": 2.144, "O207": 2.164, "O238": 2.203, "O183": 2.236}, "iao_charge": 1.14}, {"atom": "Zn46", "bonds_angstrom": {"O99": 1.93, "O238": 1.949, "O96": 1.977, "O125": 2.042}, "bond_angles_degrees": [95.2, 99.9, 103.2, 114.1, 116.1, 126.8], "iao_charge": 1.48, "iao_charge_in_the_clean_stack": 1.48}, {"atom": "O81", "bonds_angstrom": {"Zn43": 1.893, "Zn54": 1.948, "In27": 2.069}, "bond_angles_degrees": [95.0, 112.6, 114.6], "iao_charge": -1.18, "iao_charge_in_the_clean_stack": -1.22}], "new_bonds_angstrom": {"Zn46–O125": 2.04, "Zn49–O99": 2.17, "O108–In261": 2.14, "O183–In261": 2.24, "O207–In261": 2.16, "O238–In261": 2.2, "O244–In261": 2.1, "O256–In261": 2.12}, "broken_bonds_angstrom": {"Zn46–O81": 3.2}, "largest_move_of_a_host_atom_angstrom": {"within 5 Å": 1.13, "beyond": 0.58}, "included_correction_for_periodic_images_eV": 0.06, "near_atoms_angstrom": {"In261": [-0.05, -0.03, -0.2], "O238": [1.11, -0.33, 1.65], "O207": [-1.83, 0.14, 1.02], "O256": [2.03, 0.06, -0.62], "O244": [-0.4, -2.04, -0.69], "O108": [-0.94, 1.8, -0.89], "O183": [-0.03, -0.1, -2.43], "Zn46": [1.88, 1.45, 1.82], "Hf155": [3.02, -1.29, 0.61], "In31": [-2.44, -1.9, 1.46], "Hf156": [-0.03, 1.98, -2.82], "Hf150": [-2.99, 1.76, -0.23], "Hf175": [-0.27, -2.01, -2.84], "O99": [1.14, 3.1, 1.15], "O62": [-0.7, -2.89, 1.9], "In35": [0.67, -1.66, 3.18], "O186": [1.91, -2.96, 1.05], "In27": [-2.2, 0.83, 3.08], "O125": [3.72, 0.93, 1.1], "O81": [-0.65, 2.06, 3.68], "O96": [2.26, 1.99, 3.69], "Zn54": [0.09, 0.78, 4.95], "Zn43": [-1.2, 3.67, 4.51]}}, "change of HSE06's formation energy in a cell of twice the area, eV": 0.07}], "to_add_to_HSE06's_formation_energies_eV": {"with Hf from amorphous HfO₂ that is in equilibrium with the element O": -10.39}, "agreement_of_the_functionals": {"formation_energies_of_one_sign": "3 of 3"}, "run_times": ["r²SCAN relaxation in our DFT code, 13 runs (260 atoms): 135 to 1,560 s each on 16 vCPUs (AMD EPYC, AMD EPYC 9755, Intel Xeon, Intel Xeon 6975P-C).", "search of the defect's forms with the learned potential PET-MAD, 2 runs (260 atoms): 131 to 153 s each on 16 vCPUs (Intel Xeon).", "r²SCAN single point with a search for lower states in our DFT code, 4 runs (260 atoms): 209 to 353 s each on 32 vCPUs (AMD EPYC, Intel Xeon).", "r²SCAN rough single points on the proposed forms in our DFT code, 4 runs (260 atoms): 62 to 671 s each on 16 vCPUs (AMD EPYC, Intel Xeon, Intel Xeon 6975P-C).", "r²SCAN relaxation in our DFT code, 2 runs (260 atoms): 22 to 23 s each on one H100.", "relaxations with a learned potential, and not DFT, 6 runs (260 atoms): 6 to 13 s each on one shared H100.", "HSE06 relaxation in our DFT code (260 atoms): 35 s on one H200.", "HSE06 single point with a search for lower states in our DFT code, 4 runs (260 atoms): 1,199 to 1,927 s each on 32 vCPUs (AMD EPYC).", "HSE06 relaxation in our DFT code, 6 runs (260 atoms): 386 to 1,520 s each on 32 vCPUs (AMD EPYC, Intel Xeon).", "HISS single point with a search for lower states in our DFT code, 3 runs (260 atoms): 81 to 85 s each on one H100.", "HISS single point with a search for lower states in our DFT code (260 atoms): 1,479 s on 32 vCPUs (AMD EPYC).", "TASK single point with a search for lower states in our DFT code, 3 runs (260 atoms): 19 to 21 s each on one H100.", "TASK single point with a search for lower states in our DFT code (260 atoms): 177 s on 32 vCPUs (AMD EPYC).", "HSE06 single point with a search for lower states in our DFT code (260 atoms): 69 s on one H100.", "HSE06 relaxation in our DFT code, 4 runs (520 atoms): 41 to 145 s each on one H100."]}